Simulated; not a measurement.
{"formula": "MgSeO3·2H2O", "space_group": "P2_1/c", "property": "lattice thermal conductivity", "of": {"temperature_K": 300}, "method": {"name": "the phonons' Boltzmann equation with three-phonon, four-phonon and isotope scattering, and wave-like tunnelling between branches, on forces from r²SCAN", "program": "The DFT code, and phono3py 4.13, with our own scripts for the force constants, the four-phonon rates and the isotopes' scattering", "known_error": "In our test of r²SCAN near 300 K on 44 crystals that are bonded in three dimensions, it lay typically 13% above single crystals' measured values and 50% above polycrystals', and one in ten was off by a factor of 2. None of those was a metal or a magnet, or held hydrogen. Our first tests had four-phonon rates from the quartic constants alone. With this record's method, on r²SCAN's or r²SCAN+rVV10's forces from the DFT code, 68 crystals' conductivities near 300 K lay a median of 12% above their measured values, and missed them by a factor of 1.3 on average. Most of those have no molecular ion."}, "notes": ["The conductivity is a mean over directions, for the perfect lattice as it is at 0 K, whether or not that survives to this temperature.", "The force constants were fitted to the forces in 70 randomly displaced supercells, with Born charges found by perturbation theory with r²SCAN.", "The strongest bonds set the cubic forces' share, which says little of a loosely held atom.", "The carriers' medians are weighted by the heat that each mode carries, and that of the free path needn't be the product of the other two. These medians follow whichever modes still carry the heat, so more scattering can raise them.", "Branches are counted from the lowest at each wavevector.", "The phonons' mesh has 125 wavevectors, and a listed mode's share of the heat is that of all its equivalent wavevectors together. The modes nearest Γ also stand for the longer waves that the mesh misses, so their shares, and those of the lowest frequencies, depend on the mesh.", "Tunnelling between branches is in the conductivity, and is left out of the shares of the heat and of the medians.", "Hydrogen's zero-point motion is large, and its effect on the force constants is left out. In our test, r²SCAN gave LiH 1.5 times its measured conductivity, and NaH 3 times a pressed pellet's.", "An element's sites are numbered in the order in which the structure lists them.", "Wavevectors q are in the reciprocal axes of the conventional cell.", "The remaining notes are on the crystal's structure and ground state.", "The gap in r²SCAN is typically 20 to 30% too narrow, by our tests."], "values": {"conductivity_W_per_m_K": 2.9, "conductivity_by_axis_W_per_m_K": {"a": 3.5, "b": 2.6, "c": 2.8}, "principal_conductivities_W_per_m_K": [2.5, 2.6, 3.5], "isotopically_pure_conductivity_W_per_m_K": 2.9, "conductivity_in_100_nm_grains_W_per_m_K": 2.3, "conductivity_by_axis_within_one_100_nm_grain_W_per_m_K": {"a": 2.9, "b": 2.1, "c": 2.2}, "frequency_below_which_heat_is_carried_in_100_nm_grains_cm-1": {"50%": 68, "90%": 169}, "percent_of_heat_by_the_lowest_three_branches_in_100_nm_grains": 66, "lattice_thermal_diffusivity_mm2_per_s": 1.2, "isochoric_heat_capacity_MJ_per_m3_K": 2.45, "heat_carriers": {"median_free_path_nm": 23, "median_speed_km_per_s": 2.8, "median_lifetime_ps": 6.5, "percent_of_heat_capacity_that_carries_half_the_heat": 0.74}, "frequency_below_which_heat_is_carried_cm-1": {"50%": 60, "90%": 141}, "percent_of_heat_by_frequency_cm-1": {"0 to 25": 5, "25 to 50": 36, "50 to 75": 25, "75 to 100": 17, "100 to 125": 5, "125 to 150": 3, "150 to 175": 2, "175 to 200": 1, "200 to 225": 1, "225 to 250": 1, "over 250": 4}, "percent_of_heat_by_branch": {"1": 26, "2": 23, "3": 23, "4": 4, "5": 4, "6": 2, "7 to 132": 16}, "modes_that_carry_the_most_heat": [{"branch": 3, "at": "q = (0, 0, 1/5)", "equivalent_wavevectors": 2, "frequency_cm-1": 41, "speed_km_per_s": 4.5, "lifetime_ps": 15, "percent_of_heat": 3.5}, {"branch": 3, "at": "q = (1/5, 0, −1/5)", "equivalent_wavevectors": 2, "frequency_cm-1": 68, "speed_km_per_s": 5.8, "lifetime_ps": 6.7, "percent_of_heat": 3.2}, {"branch": 2, "at": "q = (0, 1/5, 0)", "equivalent_wavevectors": 2, "frequency_cm-1": 28, "speed_km_per_s": 3.5, "lifetime_ps": 26, "percent_of_heat": 3.1}, {"branch": 1, "at": "q = (0, 0, 1/5)", "equivalent_wavevectors": 2, "frequency_cm-1": 24, "speed_km_per_s": 2.6, "lifetime_ps": 38, "percent_of_heat": 3.1}, {"branch": 2, "at": "q = (0, 0, 1/5)", "equivalent_wavevectors": 2, "frequency_cm-1": 30, "speed_km_per_s": 3.4, "lifetime_ps": 23, "percent_of_heat": 3.0}, {"branch": 1, "at": "q = (1/5, 0, −1/5)", "equivalent_wavevectors": 2, "frequency_cm-1": 28, "speed_km_per_s": 2.7, "lifetime_ps": 28, "percent_of_heat": 3.0}, {"branch": 3, "at": "q = (1/5, 0, 0)", "equivalent_wavevectors": 2, "frequency_cm-1": 76, "speed_km_per_s": 5.7, "lifetime_ps": 6.8, "percent_of_heat": 2.6}, {"branch": 3, "at": "q = (0, 1/5, 1/5)", "equivalent_wavevectors": 4, "frequency_cm-1": 60, "speed_km_per_s": 4.5, "lifetime_ps": 6.4, "percent_of_heat": 2.6}], "heat_capacity_weighted_anharmonic_linewidth_percent_of_frequency": 3.2, "cubic_forces_at_classical_thermal_displacements_percent_of_harmonic": 19, "four_phonon_percent_of_heat_carrying_phonons_scattering": 6, "tunnelling_percent_of_conductivity": 17}, "structure": {"cell": {"a": 6.476, "b": 8.741, "c": 9.217, "beta": 125.24}, "sites": [["Mg", "4e", 0.1669, 0.1384, 0.0166], ["H", "4e", 0.0764, 0.1291, 0.6416], ["H", "4e", 0.298, 0.0688, 0.6294], ["H", "4e", 0.3137, -0.017, 0.2998], ["H", "4e", 0.435, 0.147, 0.3742], ["Se", "4e", 0.2336, 0.6538, 0.337], ["O", "4e", 0.0908, 0.6715, 0.7632], ["O", "4e", 0.136, 0.5942, 0.4652], ["O", "4e", 0.1607, 0.1422, 0.5818], ["O", "4e", 0.4116, 0.0645, 0.292], ["O", "4e", 0.4622, 0.2014, 0.0044]], "relaxed_in": "r²SCAN", "starting_structure": "a measured one from the Crystallography Open Database"}, "ground_state": {"method": "r²SCAN", "program": "dft", "energy_above_hull_meV_per_atom": 0, "magnetic_order": "none"}, "notes_on_the_results": {"notes": ["The isotopes' scattering is by Tamura's formula, with each atom's density of modes from our own sum over 7,575 wavevectors, in place of phono3py's widths.", "The four-phonon rates are our own sum of the golden rule. Beside the quartic constants, their amplitude has the cubic ones in second order, which cancel much of the quartic term where stiff bonds swing.", "Resonances, which the three-phonon rates already count, are subtracted from the four-phonon ones, and a rate that then falls below zero is set to zero.", "The direction of the lowest principal value lies 3° from the normal to a and b.", "The conductivity would be 5% higher without four-phonon scattering, and unchanged in the relaxation-time approximation.", "Our own correction for the longest sound waves, which phono3py's mesh samples poorly, gives 17% of the conductivity.", "The grains' walls are taken to scatter every phonon. The conductivity in grains includes 0.48 W/(m K) of tunnelling, which was calculated again with the walls' scattering added to the modes' widths. The values by axis within one grain include tunnelling.", "Tunnelling isn't calculated again for the mean values without four-phonon scattering and with one isotope of each element, but is held at 0.48 W/(m K).", "By the fitted force constants, the lowest optical mode at Γ is 83 cm⁻¹, with 53% of its kinetic energy on Se and 37% on O (14% on O5 and 12% on O1); and the lowest mode of the waves that double the cell, at q = (0, 1/2, 0), is 51 cm⁻¹, moving the atoms mostly along a, with 46% of its kinetic energy on Se, 40% on O and 12% on Mg. A mode can be low because its atoms are heavy, so these shares needn't show which atom is held most loosely.", "A separate calculation of its harmonic spectrum, by frozen waves, found no imaginary mode at its own wavevectors."]}, "run_times": {"this_property": ["Drawing of randomly displaced supercells: 8 s on 4 vCPUs (AMD EPYC).", "r²SCAN single point, 74 runs: from 10 s (220 atoms, 2 k-points) to 1.9 min (220 atoms, 6 k-points) on 16 vCPUs, summing to 33 min.", "r²SCAN DFPT permittivity and Born charges with their ground state (44 atoms, 24 k-points, further k-points of its own for the field's response): 41 s on 16 vCPUs (Intel Xeon).", "phono3py and our own script, phonon Boltzmann transport with three-phonon scattering and randomly sampled four-phonon processes, after a fit of force constants to given forces (44 atoms, 125 three-phonon q-points): 51 min on 16 vCPUs (AMD EPYC).", "Together these used 23 vCPU-hours."]}}